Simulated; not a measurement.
{"formula": "Pd2AuBi", "space_group": "Fm-3m", "property": "surface energy and work function", "of": {"face": "(1 1 1)", "termination": "half a plane of Bi, with Pd at 0.96 Å beneath it as cut"}, "method": {"name": "r²SCAN on a slab", "program": "dft", "known_error": "In our r²SCAN tests, work functions were 0.2 eV too low on average and up to 0.7 (37 faces of 16 crystals), and five elements' mean surface energies within 21% of measurement; compounds' are untested."}, "notes": ["The surface stress is rough: in our test on one face of a metal, it went from 0.8 to 1.9 N/m with the mesh and the thickness.", "The cut leaves half of one plane on each side, and a face that ends in a whole plane can have very different values.", "The cut breaks 21.0 Pd–Bi (2.87 Å), 15.8 Au–Bi (3.32 Å), 15.8 Pd–Pd (3.32 Å) and 10.5 Pd–Au (2.87 Å) bonds per nm², for the two new faces together.", "The slab is bare and stoichiometric. A learned potential (PET-OMat) chose its cut and starting positions, from which r²SCAN relaxed it. A reconstruction may have been missed, and no other thickness was tried.", "The values leave out spin–orbit coupling."], "structure": {"cell": {"a": 6.631}, "sites": [["Pd", "8c", 0.25, 0.25, 0.25], ["Au", "4a", 0, 0, 0], ["Bi", "4b", 0.5, 0.5, 0.5]], "relaxed_in": "r²SCAN", "starting_structure": "a calculated one from the Materials Project", "slab": {"atoms": 32, "thickness_A": 15.3, "surface_cell": {"a": 4.69, "b": 8.12, "gamma": 90.0}}}, "values": {"surface_energy_J_per_m2": 0.94, "work_function_eV": 4.45, "tensile_surface_stress_averaged_over_directions_N_per_m": 2.4, "outer_atoms_move_out_from_slab_middle_A": {"Bi": -0.23}}, "ground_state": {"method": "r²SCAN", "program": "dft", "energy_above_hull_meV_per_atom": 25, "magnetic_order": "none"}, "notes_on_the_results": {"notes": ["Another cut of this face gives 0.9 J/m², as the mean of its two sides."]}, "run_times": {"this_property": ["The learned potential PET-OMat, first guess at the structure, which DFT may not use (4 atoms): 11 s on 4 vCPUs (AMD EPYC).", "The learned potential PET-OMat, screening and relaxations of candidate slabs, 3 runs (at most 112 atoms): from 22 s (1 face) to 71 s (8 faces) on 16 vCPUs (Intel Xeon), summing to 2.0 min.", "r²SCAN relaxation in a fixed cell, 6 runs (cell with vacuum): from 13 s (16 atoms, 64 k-points, 4 steps) to 69 s (40 atoms, 36 k-points, 5 steps) on 16 vCPUs, summing to 4.0 min.", "r²SCAN single point, 7 runs: from 11 s (16 atoms, 144 k-points, cell with vacuum) to 2.4 min (40 atoms, 81 k-points, cell with vacuum) on 16 vCPUs, summing to 8.2 min.", "r²SCAN single point, 4 runs: from 24 s (4 atoms, 2,448 k-points) to 60 s (8 atoms, 1,620 k-points) on 4 vCPUs (AMD EPYC), summing to 2.9 min.", "Together these used 4.0 vCPU-hours.", "These runs were for 6 cuts of its faces together."]}}